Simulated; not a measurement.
{"formula": "MnMoO4", "space_group": "P2/c", "property": "relaxed structure and ground state", "method": {"name": "r²SCAN", "program": "dft", "in_general": "The crystal is relaxed with density functional theory in a plane-wave PAW code, using r²SCAN, a meta-GGA functional, with spin. DFT starts from a learned potential's guess (PET-MAD or PET-OMat) where that lies near the starting structure, and from the starting structure too where the guess goes far. A few collinear magnetic orders are tried wherever a moment survives, and the relaxation keeps the starting symmetry unless such an order lowers it. All this is at 0 K, for perfectly ordered crystals, without zero-point energy, spin–orbit coupling, a Hubbard U or long-range dispersion forces.", "caveats": ["This is the dense wolframite form. The usual form is in C2/m, and is calculated apart."]}, "values": {"volume_Å3_per_atom": 11.17, "density_g_per_cm3": 5.32, "formation_energy_eV_per_atom": -2.159, "cohesive_energy_eV_per_atom": 5.53, "band_gap_eV": 1.21, "least_direct_gap_eV": 1.27, "magnetic_order": "antiferromagnetic", "net_spin_moment_μB_per_formula_unit": 0.0, "largest_atomic_spin_moment_μB": 3.96}, "structure": {"cell": {"a": 4.738, "b": 5.726, "c": 4.943, "beta": 90.55}, "sites": [["Mn", "2e", 0, 0.1824, 0.25], ["Mo", "2f", 0.5, 0.6859, 0.25], ["O", "4g", 0.2443, 0.1226, 0.5988], ["O", "4g", 0.2836, 0.3944, 0.057]], "relaxed_in": "r²SCAN", "starting_structure": "a calculated one from the Materials Project", "before_relaxation": {"space_group": "P2/c", "cell": {"a": 4.749, "b": 5.729, "c": 4.951, "beta": 90.59}, "sites": [["Mn", "2e", 0, 0.182, 0.25], ["Mo", "2f", 0.5, 0.6852, 0.25], ["O", "4g", 0.2451, 0.1232, 0.6006], ["O", "4g", 0.2846, 0.3942, 0.0577]]}}, "notes_on_the_results": {"notes": ["Relaxed MnMoO₄: space group P2/c, 12 atoms in the primitive cell, 11.17 Å³ per atom, 5.32 g/cm³", "Neighbours: Mn has 6 O (2 at 2.05, 2 at 2.10 and 2 at 2.23 Å) [MnO₆ octahedron, angles 77 to 108°]. Mo has 6 O (2 at 1.79, 2 at 1.90 and 2 at 2.17 Å) [MoO₆ octahedron, uneven bonds, angles 74 to 105°]. O1 has 1 Mo at 1.79 Å and 2 Mn at 2.10 and 2.23 Å. O2 has 2 Mo at 1.90 and 2.17 Å and 1 Mn at 2.05 Å. The shortest Mn–Mn distance is 3.24 Å, Mo–Mo 3.26 Å and Mn–Mo 3.49 Å.", "Formation energy: −2.159 eV per atom, from antiferromagnetic δ-Mn (space group Im-3m, lower in r²SCAN than its usual form), bcc Mo (space group Im-3m) and O₂ molecules.", "Magnetism: antiferromagnetic, with no net moment. Spins are parallel out to 4.40 Å, and opposed in all of the Mn–Mn pairs at 4.74 Å and in none at 4.94 Å. The spins form alternating (100) layers, 4.7 Å apart. The moments within atomic spheres, whose radii are about 0.4 of each atom's shortest bond and so grow with it, are Mn ±3.96 μB.", "This is the lowest state found from 14 collinear starts. On the structure relaxed from parallel spins, rougher runs with fewer k-points give the states these energies in meV per Mn, by the share of Mn–Mn pairs that are opposed: this order (none at 3.25 Å, none at 4.39 Å and all at 4.75 Å), −34; none at 3.25 Å, all at 4.39 Å and all at 4.75 Å, −27; half at 3.25 Å, half at 4.39 Å and half at 4.75 Å, −25; half at 3.25 Å, half at 4.39 Å and all at 4.75 Å, −24; all at 3.25 Å, all at 4.39 Å and none at 4.75 Å, −18.2; parallel, 0. With each relaxed and with the full k-points, this state lies 35 meV per Mn below parallel spins. The list leaves out further states, from −23 up.", "Band gap (r²SCAN): 1.21 eV, indirect. The least direct gap is 1.27 eV. That is in the zone of the magnetic cell, which is twice as large as the crystal's primitive cell and folds its bands."]}, "run_times": {"this_calculation": ["r²SCAN single point, 21 runs (spin-polarised): from 6 s (12 atoms, 96 k-points, light settings) to 73 s (24 atoms, 144 k-points) on 4 vCPUs, summing to 8.3 min.", "r²SCAN relaxation, 2 runs (spin-polarised): 39 s (24 atoms, 36 k-points, 6 steps) and 46 s (12 atoms, 72 k-points, 7 steps) on 4 vCPUs.", "r²SCAN relaxation (12 atoms, 150 k-points, spin-polarised, 2 steps): 3 s on one H100 GPU.", "r²SCAN single point with band energies, 3 runs (24 atoms, 144 k-points, spin-polarised): from 57 s (bands at 10 k-points) to 2.1 min (bands at 94 k-points) on 4 vCPUs, summing to 4.2 min.", "r²SCAN single point with band energies (24 atoms, 144 k-points, bands at 25 k-points, spin-polarised): 42 s on 16 vCPUs (Intel Xeon).", "Together these used 67 vCPU-minutes and 3 s of an H100."]}}